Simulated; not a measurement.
{"formula": "C13H12O5", "space_group": "P2_1", "property": "band gap", "method": {"name": "HSE06, without phonons or spin–orbit coupling, but for the values that name the coupling", "program": "dft", "known_error": "In our tests on crystals of molecules or rare-gas atoms, HSE06's gap was 2 to 4.6 eV narrower than our G₀W₀'s and 3.8 narrower than one measured band gap, though 0.3 above one edge of absorption."}, "notes": ["Coordinates of k are in the reciprocal axes of the conventional cell."], "structure": {"cell": {"a": 7.396, "b": 5.693, "c": 13.209, "beta": 102.39}, "sites": [["C", "2a", 0.0726, 0, 0.2876], ["C", "2a", 0.0932, 0.1867, 0.4668], ["C", "2a", 0.1133, 0.2313, 0.1295], ["C", "2a", 0.1389, 0.5217, 0.7467], ["C", "2a", 0.1484, 0.0269, 0.1889], ["C", "2a", 0.1507, 0.1961, 0.3656], ["C", "2a", 0.1706, 0.2491, 0.0363], ["C", "2a", 0.2432, 0.1698, 0.5434], ["C", "2a", 0.2458, 0.8439, 0.1554], ["C", "2a", 0.2655, 0.0645, 0.0022], ["C", "2a", 0.3049, 0.8636, 0.0626], ["C", "2a", 0.3898, 0.7855, 0.7787], ["C", "2a", 0.4059, 0.1647, 0.4973], ["H", "2a", 0.0495, 0.6969, 0.526], ["H", "2a", 0.0366, 0.3751, 0.1541], ["H", "2a", 0.1195, 0.3681, 0.329], ["H", "2a", 0.138, 0.4061, 0.9895], ["H", "2a", 0.237, 0.7654, 0.3685], ["H", "2a", 0.2498, 0.1641, 0.6258], ["H", "2a", 0.2736, 0.6853, 0.2013], ["H", "2a", 0.3059, 0.0794, 0.9284], ["H", "2a", 0.3807, 0.7198, 0.0374], ["H", "2a", 0.4049, 0.9752, 0.7778], ["H", "2a", 0.4355, 0.7151, 0.8566], ["H", "2a", 0.4658, 0.7014, 0.7267], ["O", "2a", 0.1069, 0.778, 0.3333], ["O", "2a", 0.1936, 0.7435, 0.7423], ["O", "2a", 0.2402, 0.3584, 0.7769], ["O", "2a", 0.3485, 0.1696, 0.3924], ["O", "2a", 0.4301, 0.6566, 0.4631]], "relaxed_in": "r²SCAN+rVV10", "starting_structure": "a measured one from the Crystallography Open Database"}, "values": {"band_gap_eV": 4.29, "gap_type": "direct", "valence_top_at": "zone-boundary point k = (0.5, 0, 0)", "conduction_bottom_at": "zone-boundary point k = (0.5, 0, 0)", "least_direct_gap_eV": 4.29, "band_gap_with_spin_orbit_eV": 4.29}, "ground_state": {"method": "r²SCAN+rVV10", "program": "dft", "energy_above_hull_meV_per_atom": 239, "band_gap_eV": 3.43, "magnetic_order": "none"}, "notes_on_the_results": {"notes": ["Spin–orbit coupling doesn't change the gap in r²SCAN on this structure, and so is taken not to change HSE06's."]}, "run_times": {"this_property": ["HSE06 single point with band energies (60 atoms, 12 k-points, bands at 7 k-points): 47 s on 16 vCPUs (Intel Xeon).", "r²SCAN single point, 2 runs (60 atoms): 9 s (18 k-points) and 26 s (80 k-points) on 16 vCPUs (Intel Xeon).", "r²SCAN single point with band energies, 2 runs (60 atoms, 18 k-points): 26 s (bands at 23 k-points) and 35 s (bands at 56 k-points) on 16 vCPUs (Intel Xeon).", "r²SCAN+SOC single point with band energies (60 atoms, 18 k-points, with a search for the band edges over many further k-points): 3.4 min on 16 vCPUs (Intel Xeon).", "Together these used 92 vCPU-minutes.", "Of these, the runs added for a study of the band edges with spin–orbit coupling (methods run: r²SCAN, r²SCAN+SOC) used 80 vCPU-minutes.", "A calculation may also rest on runs that weren't added for it."]}}